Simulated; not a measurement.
{"formula": "MgPt2Sn2", "space_group": "Pmmn", "property": "plasma frequency and Fermi velocity", "method": {"name": "r²SCAN", "program": "The DFT code and BoltzTraP2 26.3.1", "known_error": "In our tests on 28 metals, its plasma frequencies missed the measured ones by 13% in the median and were mostly too high, most of all in the magnets Fe and FeSn, at 1.7 and 2.6 times the measured."}, "notes": ["BoltzTraP2 interpolated the bands from 1210 irreducible k-points. The sums over the Fermi surface are at 300 K, without spin–orbit coupling. The plasma frequency is Drude's, unscreened. All electrons are taken to have one mean free path λ, which isn't calculated. Correlations that make electrons heavier are left out."], "structure": {"origin_choice": 2, "cell": {"a": 4.472, "b": 4.603, "c": 9.591}, "sites": [["Mg", "2a", 0.25, 0.25, 0.1725], ["Pt", "2b", 0.25, 0.75, 0.3363], ["Pt", "2b", 0.25, 0.75, 0.9903], ["Sn", "2a", 0.25, 0.25, 0.492], ["Sn", "2a", 0.25, 0.25, 0.831]], "relaxed_in": "r²SCAN", "starting_structure": "a calculated one from the Alexandria database"}, "values": {"plasma_frequency_eV": 5.3, "rms_fermi_velocity_1e5_m_per_s": 8.66, "resistivity_times_mean_free_path_1e-16_ohm_m2": 15.7, "lowest_plasma_frequency_eV": 3.46, "highest_plasma_frequency_eV": 6.18, "resistivity_times_mean_free_path_along_best_axis_1e-16_ohm_m2": 11.9, "resistivity_times_mean_free_path_along_worst_axis_1e-16_ohm_m2": 35.9}, "ground_state": {"method": "r²SCAN", "program": "dft", "energy_above_hull_meV_per_atom": 52, "magnetic_order": "none"}, "notes_on_the_results": {"notes": ["The plasma frequency is 6.18 eV along a, 5.85 along b and 3.46 along c, with a root mean square of 5.30. On their own k-mesh, these sums have 0.28 states per eV and atom at the Fermi level.", "The resistivity times λ is 11.9 × 10⁻¹⁶ Ω m² along a, 12.6 along b and 35.9 along c, with a harmonic mean of 15.7."]}, "run_times": {"this_property": ["r²SCAN single point with band energies, 7 runs (10 atoms, 216 k-points): from 9 s (bands at 82 k-points) to 31 s (bands at 1,210 k-points) on 16 vCPUs (AMD EPYC), summing to 2.5 min.", "BoltzTraP2, band interpolation and Boltzmann transport, 4 runs (10 atoms, 6 bands): from 5 s (82 irreducible k-points) to 9 s (1,210 irreducible k-points) on 4 vCPUs (AMD EPYC), summing to 29 s.", "Together these used 42 vCPU-minutes."]}}